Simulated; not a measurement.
{"formula": "Rb3Mn2Cl9", "space_group": "C2/c", "property": "electric field gradients and quadrupole couplings", "method": {"name": "r²SCAN+U+rVV10 (U = 1.7 eV on Mn)", "program": "dft", "known_error": "In our tests on 74 crystals, none a known magnet or with a U, 83 quadrupole couplings lay typically 10% from the measured ones, but small ones can be far off, and in four salts with nearly degenerate d orbitals Fe's Mössbauer splittings were mostly 1.6 to 3 times too large."}, "notes": ["The gradients are for atoms at rest. Vzz is the tensor's principal value of largest size. A coupling is the size of eQVzz/h, for the isotope's tabulated quadrupole moment Q (Stone, IAEA, INDC(NDS)-0833, 2021). A site's number counts its element's sites in the structure's order.", "The gradients are those of the magnetic state, whose order, uneven filling of the orbitals or slight distortion can give a site a gradient or an asymmetry that the structure's symmetry forbids. Where it makes a site's atoms differ, the largest is given. An NQR line leaves out the hyperfine field of that order, which would split it.", "The remaining notes are on the crystal's structure and ground state.", "In our tests on five chlorides and bromides, the gap in r²SCAN with a U was up to 1.5 eV too narrow.", "r²SCAN+U+rVV10 can choose the wrong magnetic order, or give one to a crystal that really has none."], "caution": "Some of these results are doubtful; see the notes after them.", "structure": {"cell": {"a": 13.787, "b": 11.895, "c": 9.066, "beta": 99.21}, "sites": [["Rb", "4e", 0, 0.0882, 0.25], ["Rb", "8f", 0.1729, 0.413, 0.0927], ["Mn", "8f", 0.0996, 0.2548, 0.6639], ["Cl", "4e", 0, 0.5956, 0.25], ["Cl", "8f", 0.0755, 0.3352, 0.4334], ["Cl", "8f", 0.0933, 0.1711, 0.8942], ["Cl", "8f", 0.1501, 0.0888, 0.5786], ["Cl", "8f", 0.2494, 0.1535, 0.2384]], "relaxed_in": "r²SCAN+U+rVV10 (U = 1.7 eV on Mn)", "starting_structure": "a calculated one from the Alexandria database"}, "values": {"sites": {"Rb1": {"Vzz_1e21_V_per_m2": -2.12, "asymmetry": 0.83, "isotope": "87Rb", "quadrupole_coupling_size_MHz": 6.85, "highest_NQR_line_MHz": 3.8}, "Rb2": {"Vzz_1e21_V_per_m2": -1.43, "asymmetry": 0.87, "isotope": "87Rb", "quadrupole_coupling_size_MHz": 4.6, "highest_NQR_line_MHz": 2.58}, "Mn": {"Vzz_1e21_V_per_m2": -4.52, "asymmetry": 0.44, "isotope": "55Mn", "quadrupole_coupling_size_MHz": 36.0, "highest_NQR_line_MHz": 10.4}, "Cl1": {"Vzz_1e21_V_per_m2": -11.4, "asymmetry": 0.05, "Vzz_axis": "at 88° to its shortest bond (to Mn)", "isotope": "35Cl", "quadrupole_coupling_size_MHz": 22.5, "highest_NQR_line_MHz": 11.3}, "Cl2": {"Vzz_1e21_V_per_m2": 16.2, "asymmetry": 0.15, "Vzz_axis": "towards a neighbouring Mn", "isotope": "35Cl", "quadrupole_coupling_size_MHz": 32.1, "highest_NQR_line_MHz": 16.1}, "Cl3": {"Vzz_1e21_V_per_m2": 13.8, "asymmetry": 0.42, "Vzz_axis": "towards a neighbouring Mn", "isotope": "35Cl", "quadrupole_coupling_size_MHz": 27.2, "highest_NQR_line_MHz": 14.0}, "Cl4": {"Vzz_1e21_V_per_m2": 16.6, "asymmetry": 0.22, "Vzz_axis": "towards a neighbouring Mn", "isotope": "35Cl", "quadrupole_coupling_size_MHz": 32.8, "highest_NQR_line_MHz": 16.5}, "Cl5": {"Vzz_1e21_V_per_m2": 7.98, "asymmetry": 0.32, "Vzz_axis": "towards a neighbouring Mn", "isotope": "35Cl", "quadrupole_coupling_size_MHz": 15.8, "highest_NQR_line_MHz": 8.02}}}, "ground_state": {"method": "r²SCAN+U+rVV10", "program": "dft", "energy_above_hull_meV_per_atom": 28, "magnetic_order": "antiferromagnetic"}, "notes_on_the_results": {"notes": ["By Löwdin's projections, Cl2's p orbital along the axis of Vzz holds 1.67 electrons, and the two across it 1.94 each on average; Cl3's p orbital along the axis of Vzz holds 1.70 electrons, and the two across it 1.93 each on average; Cl4's p orbital along the axis of Vzz holds 1.66 electrons, and the two across it 1.94 each on average. These counts move charge from anions to cations, so they compare only between sites with like neighbours, and to about 0.03 electron. In our tests such counts followed large changes of a gradient, but not always those of about 10%.", "Where the asymmetry is near 1, Vzz's sign and axis say little.", "The remaining notes are on the crystal's structure and ground state.", "The crystal's relaxation began in space group R-3c with 28 atoms in the primitive cell, and didn't keep that symmetry.", "Against the structure on which the magnetic orders were first compared, the lowest one's relaxation strains the crystal by up to 2.0% and shifts atoms by up to 0.25 Å.", "The electrons with a U may settle in several states, and this is the lowest that a search found in this cell."]}, "run_times": {"this_property": ["r²SCAN+U+rVV10 single point with electric field gradients (56 atoms, 36 k-points, spin-polarised): 4.9 min on 16 vCPUs (Intel Xeon).", "r²SCAN+U+rVV10 single point (56 atoms, 36 k-points, spin-polarised): 2.6 min on 16 vCPUs (AMD EPYC).", "Together these used 2.0 vCPU-hours."]}}